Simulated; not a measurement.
{"material": "amorphous Ge₂₁Se₇₉", "family": "selector and phase-change alloys", "design": {"base": "Se", "second": "Ge", "second_percent": 21, "third": null, "third_percent": 0, "fourth": null, "fourth_percent": 0}, "nominal_atomic_percent": {"Ge": 21.0, "Se": 79.0}, "method": "One cell of this glass, which learned potentials quenched from the melt and DFT then relaxed. One cell's values scatter about the glass's. The melts were cooled under a load, which was chosen to bring six trial glasses near their measured densities. So fast a quench leaves more disorder than a real glass has, and the composition may really crystallise or unmix. VASP then calculated the cells in r²SCAN+rVV10 at one k-point, without spin. A cell counts as relaxed if no force is over 0.15 eV/Å. A learned potential proposes how the ions follow a strain or a field, and directions in which it slides are pinned. That can leave one cell's modulus a fifth too high. The moduli are Voigt's averages, an upper bound. Neighbours are counted within 0.4 Å of the sum of their covalent radii but not across four-membered rings, and their means are over the atoms. The mean bond length averages each kind of bond's median. The formation energy is from the elements' crystals and molecules, whose runs had their own cutoff and k-meshes, with no correction. The electrons' responses are plain r²SCAN's. The spectrum is of independent electrons on a finer mesh, with the empty bands raised by HSE06's shift. Tauc's line is fitted where α is 100,000 to 400,000 per cm. The index is at 1550 nm, from that spectrum alone. The index leaves out the defects' absorption, below the Tauc gap or under 0.25 eV in r²SCAN. A nearly gapless cell's index can be a fifth from the others'.", "check_against_measurements": {"summary": "Against measurements on chalcogenide films and glasses, this method's mean error, and its root-mean-square error in a change, were: density 3% low and 4% (32 cases, and 1 with no value); Young's modulus 14% low and 20% (32 cases); index 7% high and 11% (18 cases); dielectric constant κ 4% high and 24% (8 cases, and 2 with no value); Tauc gap 22% low and 29% (27 cases). Over amorphous materials of all sorts, they were 1% high and 2% for 50 bond lengths, and 1% high and 13% for 53 coordination numbers. Between like materials the Tauc gap did no better than predicting no change. There were too few cases to judge dielectric constant κ. No formation energy or thermal conductivity was compared.", "properties": {"density": {"bar": "met", "least_change_taken_as_resolved": "10%"}, "Young's modulus": {"bar": "missed, with an error in a change of 20%, against a bar of 13% and 44% for predicting no change", "least_change_taken_as_resolved": "22%"}, "refractive index": {"bar": "missed, with an error in a change of 11%, against a bar of 3.5% and 22% for predicting no change", "least_change_taken_as_resolved": "13%"}, "mean bond length": {"bar": "missed, with an error in a change of 2.7% among films, against a bar of 2% and 22% for predicting no change", "least_change_taken_as_resolved": "4%"}, "mean coordination number": {"bar": "missed, with an error in a change of 13% (15% among films), against a bar of 10% and 69% for predicting no change", "least_change_taken_as_resolved": "17%"}}, "failed": {"Tauc gap, between like materials": "an error in a change of 29%, against a bar of 9% and 24% for predicting no change"}}, "atoms_in_the_cell": {"Ge": 21, "Se": 79}, "density_g_per_cm3": 4.151, "youngs_modulus_gpa": 13.689, "mean_coordination": 2.42, "mean_bond_length_angstrom": 2.373, "formation_energy_ev_per_atom": -0.104, "static_dielectric_constant": 7.306, "refractive_index": 2.451, "tauc_gap_ev": 1.8, "bulk_modulus_gpa": 10.322, "shear_modulus_gpa": 5.351, "electronic_dielectric_constant": 5.959, "hse06_gap_between_levels_at_gamma_ev": 2.087, "failures": [], "structure_from_the_learned_potential": {"cubic_cell_side_angstrom": 14.594, "positions_angstrom": {"Ge": [[12.281, 0.591, 14.226], [2.956, 14.002, 6.173], [6.089, 12.303, 5.315], [7.115, 9.073, 6.596], [6.955, 3.86, 3.227], [5.214, 6.99, 4.366], [2.409, 6.95, 12.787], [5.063, 12.874, 14.177], [3.028, 10.55, 14.313], [0.709, 1.63, 4.596], [7.759, 0.52, 4.501], [11.477, 1.679, 11.066], [8.162, 9.009, 9.899], [13.105, 11.211, 8.995], [9.768, 2.948, 2.88], [0.804, 6.135, 6.231], [0.806, 8.138, 9.525], [10.472, 3.828, 9.234], [4.778, 0.931, 9.222], [3.61, 2.043, 0.178], [13.919, 13.676, 6.703]], "Se": [[11.379, 12.376, 3.591], [0.286, 3.835, 3.759], [12.774, 10.665, 2.954], [9.174, 10.209, 6.845], [13.196, 0.833, 5.298], [9.128, 5.735, 13.76], [8.405, 7.616, 0.342], [8.886, 9.409, 13.507], [2.56, 1.179, 10.054], [0.364, 8.24, 5.185], [6.855, 0.548, 10.314], [7.456, 11.505, 3.543], [2.493, 9.211, 5.318], [13.037, 10.295, 12.139], [5.281, 10.562, 6.677], [8.953, 4.885, 4.0], [11.404, 1.689, 8.704], [7.47, 13.857, 6.479], [2.365, 1.698, 6.278], [10.005, 1.26, 4.545], [0.28, 11.732, 12.68], [4.694, 11.235, 1.264], [1.134, 12.535, 5.719], [2.681, 9.513, 9.005], [10.021, 1.322, 13.97], [6.754, 12.878, 11.009], [11.662, 3.602, 1.593], [13.425, 0.916, 12.15], [7.4, 7.932, 4.557], [12.272, 7.078, 3.012], [11.789, 5.439, 8.055], [1.053, 5.961, 8.587], [13.411, 8.908, 8.52], [14.294, 14.413, 8.922], [1.612, 5.135, 14.197], [10.456, 12.963, 1.462], [13.605, 4.671, 5.563], [7.274, 5.542, 12.295], [11.114, 3.971, 11.521], [14.424, 7.056, 2.151], [7.067, 9.372, 11.982], [1.687, 0.589, 2.689], [8.468, 11.168, 8.875], [9.747, 0.296, 11.894], [4.725, 4.062, 14.179], [4.275, 13.421, 4.283], [7.28, 12.941, 13.269], [3.702, 8.287, 14.302], [1.697, 1.546, 13.485], [13.128, 1.782, 1.528], [11.316, 9.001, 2.076], [12.165, 12.099, 6.972], [6.032, 2.184, 4.642], [0.382, 7.776, 11.846], [7.878, 2.551, 1.471], [0.586, 12.31, 9.474], [6.325, 3.447, 12.5], [11.674, 11.669, 10.856], [5.324, 5.433, 2.552], [6.726, 7.72, 8.498], [2.189, 2.864, 11.619], [3.654, 8.538, 3.411], [4.955, 0.269, 0.891], [8.146, 4.092, 9.321], [10.242, 7.895, 10.112], [10.331, 7.209, 7.821], [2.935, 2.617, 2.399], [7.504, 13.654, 2.579], [2.682, 5.031, 5.237], [14.066, 5.958, 0.015], [3.971, 6.577, 11.006], [7.296, 3.119, 7.274], [5.119, 3.017, 8.083], [3.535, 12.084, 12.534], [4.482, 6.066, 6.408], [3.975, 8.932, 10.875], [0.758, 11.015, 0.289], [12.293, 12.854, 0.027], [4.03, 13.447, 8.216]]}}, "structure_relaxed_by_dft": {"cubic_cell_side_angstrom": 14.59, "positions_angstrom": {"Ge": [[11.999, 0.824, 14.446], [2.772, 13.733, 6.423], [6.096, 12.481, 5.518], [7.564, 9.161, 6.247], [6.783, 4.385, 3.217], [5.079, 7.509, 4.117], [2.577, 7.052, 12.664], [5.065, 12.736, 13.651], [3.115, 10.454, 14.14], [0.739, 1.529, 4.621], [7.35, 1.099, 4.654], [11.337, 1.338, 11.065], [8.887, 8.306, 9.396], [13.042, 11.429, 9.262], [9.575, 3.277, 3.028], [1.021, 6.194, 6.458], [0.875, 8.351, 9.544], [10.167, 3.094, 8.989], [4.733, 0.619, 9.482], [3.693, 1.595, 0.293], [13.777, 13.865, 6.942]], "Se": [[11.258, 12.303, 3.877], [0.426, 3.786, 3.894], [12.984, 11.283, 2.797], [9.777, 9.96, 6.225], [13.162, 0.99, 5.454], [9.028, 5.658, 13.543], [8.957, 7.75, 14.529], [9.552, 9.207, 12.78], [2.719, 0.563, 10.728], [0.346, 8.181, 5.306], [6.971, 0.196, 10.179], [7.409, 12.204, 3.559], [2.211, 9.59, 5.068], [12.817, 10.54, 12.638], [6.002, 10.712, 7.12], [8.844, 5.411, 3.837], [10.666, 0.746, 8.833], [6.966, 14.414, 6.609], [2.478, 1.489, 6.242], [9.667, 1.667, 4.788], [14.501, 12.069, 13.555], [4.589, 11.573, 1.067], [0.826, 12.462, 6.006], [2.852, 9.309, 8.62], [10.13, 2.226, 14.087], [6.96, 12.461, 10.59], [11.617, 3.813, 1.9], [13.199, 0.576, 12.361], [7.221, 8.552, 3.995], [12.335, 7.508, 2.605], [10.277, 4.425, 7.019], [0.759, 6.081, 8.823], [13.377, 9.14, 8.738], [14.435, 0.051, 9.072], [1.598, 5.224, 13.958], [10.002, 13.375, 2.01], [13.937, 4.612, 5.826], [6.819, 5.749, 12.553], [11.738, 3.647, 10.678], [14.521, 6.944, 2.105], [7.673, 9.035, 11.332], [1.255, 0.208, 2.674], [9.679, 10.395, 8.527], [9.361, 0.92, 12.3], [4.599, 3.81, 0.041], [3.924, 12.718, 4.622], [7.267, 12.234, 12.898], [4.031, 8.275, 14.126], [1.515, 1.553, 13.947], [13.008, 1.925, 1.741], [11.983, 9.558, 1.501], [11.995, 12.354, 7.309], [5.805, 2.924, 4.837], [0.773, 8.425, 11.91], [7.67, 2.886, 1.599], [0.517, 12.498, 9.753], [6.015, 3.603, 12.664], [11.56, 11.755, 11.137], [5.113, 5.846, 2.417], [7.496, 7.309, 7.753], [2.219, 2.53, 11.936], [3.305, 8.83, 3.167], [5.425, 0.482, 13.711], [8.044, 3.691, 9.912], [10.524, 6.742, 10.104], [11.466, 6.22, 8.031], [3.571, 0.635, 2.478], [6.869, 14.363, 2.714], [2.992, 5.171, 5.577], [14.092, 6.09, 14.462], [4.02, 6.437, 10.823], [6.855, 3.407, 7.844], [4.723, 2.844, 8.604], [3.367, 11.864, 12.237], [4.633, 6.687, 6.306], [4.301, 8.736, 10.391], [0.856, 10.506, 0.395], [11.388, 13.143, 0.211], [3.929, 13.167, 8.427]]}}, "run_times": ["melt and quench on a learned NEP in LAMMPS, and an anneal on PET-MAD-S 1.6, 6 runs (100 atoms): 688 to 731 s each on 4 vCPUs (Intel Xeon).", "r²SCAN+rVV10 relaxation in VASP, 6 runs (100 atoms): 278 to 5,595 s each on 16 vCPUs (AMD EPYC, Intel Xeon).", "r²SCAN response to a field in VASP, 3 runs (100 atoms): 1,172 to 1,188 s each on 16 vCPUs (Intel Xeon).", "r²SCAN+rVV10 force constants in VASP, 3 runs (100 atoms): 581 to 708 s each on 16 vCPUs (AMD EPYC, Intel Xeon).", "r²SCAN+rVV10 elastic constants in VASP, 6 runs (100 atoms): 729 to 1,502 s each on 16 vCPUs (AMD EPYC, Intel Xeon).", "HSE06 levels in VASP, 4 runs (100 atoms): 153 to 1,370 s each on 16 vCPUs (AMD EPYC, Intel Xeon).", "r²SCAN optical spectrum in VASP, 4 runs (100 atoms): 365 to 964 s each on 16 vCPUs (AMD EPYC, Intel Xeon).", "r²SCAN response to a field in VASP, with no result: 179 s on 16 vCPUs (AMD EPYC)."]}